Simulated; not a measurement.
{"formula": "Y4AuAsTe2", "space_group": "P2/m", "property": "Bader charges", "method": {"name": "r²SCAN+rVV10, with Bader's analysis of the density", "program": "our DFT code", "known_error": "In our tests on over 100 crystals, our DFT code's and VASP's mean charges of an element differed by 0.01 e in the median, and by about 0.3 e at most, in perchlorates, where our DFT code's match a calculation with all the electrons."}, "notes": ["A Bader charge is not an oxidation state: in a salt it's usually smaller, and in an alloy it also counts how the atoms share the space.", "Our own script averages the atoms' charges, and gives any maximum of the density on a bond between two like atoms of a non-metal or metalloid to those atoms.", "Electrons between the atoms, as in an electride, count as an atom's unless the density has a maximum there.", "The values leave out spin–orbit coupling."], "values": {"mean_charges_e": {"Y": 1.74, "Au": -2.12, "As": -1.96, "Te": -1.45}, "mean_basin_volumes_Å3": {"Y": 16.3, "Au": 36.9, "As": 34.3, "Te": 40.2}}, "structure": {"cell": {"a": 7.429, "b": 4.158, "c": 7.415, "beta": 108.69}, "sites": [["Y", "2m", 0.223, 0, 0.7367], ["Y", "2n", 0.2225, 0.5, 0.2412], ["Au", "1a", 0, 0, 0], ["As", "1f", 0, 0.5, 0.5], ["Te", "1e", 0.5, 0.5, 0], ["Te", "1g", 0.5, 0, 0.5]], "relaxed_in": "r²SCAN+rVV10", "starting_structure": "a calculated one from the Alexandria database"}, "ground_state": {"method": "r²SCAN+rVV10", "program": "our DFT code", "energy_above_hull_meV_per_atom": 63, "magnetic_order": "none"}, "run_times": {"this_property": ["Our DFT code, r²SCAN+rVV10 single point with Bader charges (8 atoms, 384 k-points): 12 s on 16 vCPUs (AMD EPYC)."]}}